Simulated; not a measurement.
{"material": "amorphous Zn₅₀Ga₂₇Si₁₇Ge₆ oxide", "nominal_atomic_percent": {"Ga": 11.42, "Ge": 2.54, "O": 57.72, "Si": 7.19, "Zn": 21.14}, "how_its_cells_were_made": "The learned potential PET-MAD-S 1.6 cooled 6 melts of about 98 atoms (starting temperature 2800 to 3300 K) at 61 to 73 K/ps, with its pressure corrected to DFT's, to 45% of their starting temperature, and then to 300 K in a few ps. VASP, in r²SCAN+rVV10 without spin, then relaxed each glass's atoms and volume at 0 K. Springs kept the hot anions from pairing. So fast a quench leaves more disorder than a real glass has, and the composition may really crystallise or unmix.", "cells": 6, "density": {"method": "The volume that VASP's r²SCAN+rVV10 gave after the learned potential's quench.", "known_error": "It was 4% from the measured density (root mean square) in 45 oxide glasses and dense films.", "g_per_cm3": 4.71}, "thermal_conductivity": {"method": "Calculated by the harmonic theory of Allen and Feldman, in r²SCAN+rVV10 without spin, by our plane-wave PAW DFT code. That relaxed each cell's atoms again at its volume, to 0.003 eV/Å, and found its force constants by perturbation theory, at 500 eV and Γ. They were interpolated to 4×4×4 wavevectors, with the long-ranged forces of the Born charges. A mode's diffusivity sums its couplings to the others by the heat flux, and we gave that sum's delta function a Gaussian's standard deviation of 1 to 1.2 meV, which is four spacings of the lower half of the modes. The modes have Bose–Einstein statistics, and the structure is frozen at every temperature. Anharmonicity, the long free paths of sound waves, any electrons' heat and a film's interfaces are left out.", "known_error": "It usually reads low, and it failed its check on films. For about 55 bulk oxide glasses at room temperature, it gave a median 0.8 of the measured value, and 0.65 to 1.1 for eight in ten. About a quarter of those were measured as diffusivities, which we multiplied by our own heat capacities. For 19 oxide and nitride films the median was 0.8 too, but that range was 0.5 to 1.6, and it predicted the changes between one laboratory's films no better than assuming none. In–Zn and In–Ga–Zn oxides read 0.45 to 0.75, and no oxide of Hf or Zr could be checked. Other temperatures are nearly unchecked, and the cold values can be much lower still, as Si₃N₄'s was at 100 K.", "numerical_tests": "In tests on three to fourteen oxide cells each, other k-points, a higher cutoff or HSE06 moved the value at 300 K by under 2%. Twice the atoms moved Al₂O₃'s by 2%, and SiO₂'s by −1 ± 8%. VASP's force constants, with our own sum, agreed within 3% in two cells.", "at_300_k_w_per_m_k": 0.704, "its_standard_error_over_the_cells": 0.01, "by_cell_at_300_k_w_per_m_k": {"1": 0.713, "2": 0.647, "3": 0.753, "4": 0.7, "5": 0.709, "6": 0.703}, "thermal_diffusivity_at_300_k_mm2_per_s": 0.286, "by_temperature_w_per_m_k": {"100 K": 0.431, "150 K": 0.548, "200 K": 0.622, "250 K": 0.67, "300 K": 0.704, "400 K": 0.746, "500 K": 0.77, "600 K": 0.785}}, "minimum_thermal_conductivity": {"method": "Cahill and Pohl's formula, for comparison, with the speeds of sound from Voigt's averages of VASP's r²SCAN+rVV10 elastic constants. For those a learned potential proposed how the ions follow a strain.", "known_error": "For about 75 oxides and nitrides, the value at 300 K was a median 1.0 times the measured one, and 0.7 to 1.6 for eight in ten. Such cells' Young's moduli average about a fifth under the measured ones, so the speeds are probably a tenth low.", "longitudinal_and_transverse_speeds_km_per_s": [5.28, 2.69], "at_300_k_w_per_m_k": 0.99, "at_high_temperature_w_per_m_k": 1.1}, "thermodynamics": {"method": "Our harmonic sums over the same r²SCAN+rVV10 modes of our DFT code, at constant volume.", "known_error": "They weren't checked against measurements. They leave out anharmonicity, expansion, the glass transition and the configurational entropy.", "heat_capacity_j_per_g_k": {"100 K": 0.234, "150 K": 0.336, "200 K": 0.416, "250 K": 0.477, "300 K": 0.523, "400 K": 0.586, "500 K": 0.624, "600 K": 0.648}, "vibrational_entropy_at_300_k_j_per_k_and_mole_of_atoms": 20.2, "zero_point_energy_mev_per_atom": 72.9}, "vibrations": {"method": "Our sums over the same harmonic r²SCAN+rVV10 modes and Allen–Feldman diffusivities of our DFT code, with the cells pooled. A participation ratio is 1 where all atoms share a mode's energy equally.", "known_error": "They weren't checked against measurements. In four cells of various glasses, VASP's wavenumbers agreed within about 5 cm⁻¹ (root mean square). So small a cell describes the lowest band poorly, and overstates a localised mode's participation ratio.", "columns": ["per cent of the modes", "their mean diffusivity in mm²/s", "per cent of the conductivity at 300 K", "their mean participation ratio at Γ", "per cent of the infrared intensity at Γ, by the Born charges of every cell"], "by_wavenumber_per_cm": {"0 to 100": [10.3, 0.535, 26.0, 0.28, 1.1], "100 to 200": [20.8, 0.386, 36.8, 0.37, 4.5], "200 to 300": [15.3, 0.273, 17.8, 0.39, 8.8], "300 to 400": [11.8, 0.17, 7.7, 0.32, 10.6], "400 to 500": [9.9, 0.13, 4.2, 0.21, 14.0], "500 to 600": [9.9, 0.154, 4.3, 0.19, 14.7], "600 to 700": [7.2, 0.112, 1.9, 0.12, 9.8], "700 to 800": [4.8, 0.065, 0.6, 0.06, 8.2], "800 to 900": [3.9, 0.062, 0.3, 0.06, 8.5], "900 to 1000": [4.1, 0.096, 0.4, 0.08, 12.1], "1000 to 1100": [1.8, 0.102, 0.2, 0.05, 6.7], "1100 to 1200": [0.3, 0.057, 0.0, 0.02, 1.1]}}, "dielectric_response": {"method": "Perturbation theory in r²SCAN+rVV10 by our DFT code, on a shifted 2×2×2 mesh, with the ions' part from the harmonic modes at Γ. One soft mode can dominate that part in a cell, so these are medians over every cell.", "known_error": "These weren't themselves checked against measurements. In 356 oxide cells both constants were a median 2% above those of a method in VASP, whose static constant erred by about 25% against measured oxides. That one was 1.6 to 1.8 times too high for five of nine films with much La or Zr, and only 0.4 to 0.6 of the four highest measured constants, those of Nb₂O₅, SrTa₂O₆, LaLuO₃ and a bismuth borate.", "electronic_dielectric_constant": 3.39, "static_dielectric_constant": 10.5, "mean_born_charges_e": {"Ga": 2.9, "Ge": 3.33, "O": -1.9, "Si": 3.18, "Zn": 2.11}}, "run_times": ["r²SCAN+rVV10 relaxation, perturbation theory with a field and Allen–Feldman sums in our DFT code, 6 runs (95 to 104 atoms): 509 to 636 s each on 16 vCPUs (AMD EPYC)."]}